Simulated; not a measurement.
{"title": "On fluorinated α-Al₂O₃(0001), with 10.2 F per nm², one Al atom takes 3 HCOO in exchange for the surface's halide", "sort": "ligand exchange", "process": "A model of a step in thermal atomic layer etching. Materials and reagents are varied systematically, so this pair needn't be a known or workable etch.", "surface": "fluorinated α-Al₂O₃(0001), with 10.2 F per nm². The reacting atom is one of the top Al atoms, chosen for its bonds to F. As prepared it has 2 O and 2 F as neighbours, of which 1 F is terminal. But the starting surface here is a rebuilt form that a search found, 0.97 eV below the prepared one in r²SCAN+rVV10, in which the Al atom has moved 5.5 Å and has 3 F and 3 O as neighbours.", "notation": "Each energy is that of its equation's right side less the left, so it's negative where energy is released. What isn't in square brackets is a gas.", "series": [{"series": "On fluorides and fluorinated surfaces, a metal atom takes 3 HCOO in exchange for the surface's halide", "what_changes": "the surface", "here": "fluorinated α-Al₂O₃(0001), with 10.2 F per nm²"}, {"series": "On surfaces of Al₂O₃ that end in a halide, a metal atom takes 3 HCOO in exchange for the surface's halide", "what_changes": "the face or the site", "here": "fluorinated α-Al₂O₃(0001), with 10.2 F per nm²"}, {"series": "On fluorinated α-Al₂O₃(0001), with 10.2 F per nm², one Al atom takes 3 of an anionic ligand in exchange for the surface's halide", "what_changes": "the ligand", "here": "HCOO"}, {"series": "On fluorinated α-Al₂O₃(0001), with 10.2 F per nm², one Al atom takes one HCOO after another", "what_changes": "their number", "here": 3}, {"series": "On fluorides and fluorinated surfaces, a metal atom takes as many HCOO as its valence", "what_changes": "the surface", "here": "fluorinated α-Al₂O₃(0001), with 10.2 F per nm²"}], "method": {"slab": "The slab was cut from the bulk crystal, with 4 Al–O₃–Al layers, of which the lowest is held. Some of the top layer's O were each exchanged for two F, at places that were sought with the learned potential PET-MAD and ranked in r²SCAN+rVV10. Its back has the same ending, which is held too. For this record DFT relaxed all but the 42 held atoms of the slab's 154 (Al₅₆O₇₀F₂₈), in a periodic cell of 12.58 by 12.58 Å at 120° (1.37 nm²) that is 30 Å high.", "dft": "Plane-wave PAW DFT in our DFT code, with a cutoff of 570 eV (around which the plane waves fade out), the Γ point alone, Gaussian smearing of 0.02 eV and a dipole correction. Each gas is one molecule in a box, at the same cutoff. Structures were converged on r²SCAN+rVV10's own forces, to 0.03 eV/Å unless a doubt says otherwise, by our optimiser, in which a learned potential only chooses the next point. Each energy is then a single point with a search for lower electronic states, magnetic ones included. The values in HSE06-D3(BJ), rev-vdW-DF2, RPBE and ωB97M-V are such single points on r²SCAN+rVV10's structures, and not those methods' own minima or saddles. RPBE has no dispersion term, so can put a state that dispersion binds, as it does a large adsorbed molecule, far too high.", "search": "Each changed surface was searched with the potential PET-MAD-S 1.6, learned from r²SCAN without spin, with D3(BJ) added, in 480 to 672 relaxations from random starts, short hot dynamics, ligands placed anew and hops of anions. Only forms in which every ligand is whole and bonded to the reacting atom, and no other metal atom has moved by over 1.6 Å, were counted. Those counts include a deeper search, from new starts and with more moves of anions, for the starting surface, the surface with 2 HCOO on its Al atom and 2 F fewer, the surface with 3 HCOO on its Al atom and 3 F fewer and the surface without its Al atom and 3 F. The prepared surface stays the start unless DFT puts another form over 0.1 eV lower. A further search began from a form of the state before that DFT had relaxed. The vacancy was also searched without the limit on moves, which found nothing over 0.1 eV below the given form. More starts were then made from these states' forms and their relatives' (with other ligands, or more or fewer, on this slab or a like one), and most were first relaxed and ranked with a second learned potential. Such a start led DFT to the given form of [the starting surface], [the surface with 3 HCOO on its Al atom and 3 F fewer] and [the surface without its Al atom and 3 F]. This record's counts and times leave out that ranking, and the starts that weren't kept. Molecules' shapes and spins were searched with the learned potential OrbMol-v2. DFT relaxed the lowest one or few of each, and its own lowest is given. A lower form may exist."}, "known_errors": ["This sort missed our check against the temperatures at which chlorosilanes and TiCl₄ begin to etch fluoride powders, which tests only an order. Over 17 cases, the energy of an atom's whole removal from one flat face in r²SCAN+rVV10 put 28 of 38 like pairs (74%) in the measured order, where the mark was 75% and chance gives 50%. Those cases rest on seven slabs, and no other ligand or sort of surface was tested.", "A search with twice the effort and another seed led DFT to a form of one of the changed surfaces over 0.1 eV lower in 11 of 46 repeated cases (by up to 1.33 eV). Those repeats were made without any deeper search. On halides, slabs with 1.5 to 2.1 times the atoms changed 12 cases' energies by 0.076 eV on average (2.1% of their mean size), and by at most 0.22. VASP, on the same structures and where it found the same total moments, changed 26 cases' energies by 0.035 eV on average (1.3% of their mean size), and by at most 0.18. A finer k-mesh changed 24 cases' energies by 0.007 eV on average (0.2% of their mean size), and by at most 0.08.", "With two or more ligands on the atom, one search alone can miss a far lower form. ", "Molecules and crystals passed our check of the changes between like cases, against measured or tabulated enthalpies, which include the vibrations that these energies lack. r²SCAN+rVV10's mean errors, with their shares of the enthalpies' mean size, were 0.17 eV (5%) for 19 sublimations of halides, 0.10 eV (9%) for 13 gaseous dimers and adducts, 0.31 eV (33%) for 9 gas reactions that each exchange two to four F for Cl (half of it from InF₃ alone) and 0.33 eV (35%) for 4 reactions that form gaseous acetylacetonates. In the first two groups its values mostly lie above the enthalpies. On r²SCAN+rVV10's structures the four shares were 4, 8, 50 and 52% in HSE06-D3(BJ); 11, 10, 39 and 46% in rev-vdW-DF2; 43, 42, 41 and 53% in RPBE; 4, 5, 35 and 24% in ωB97M-V.", "Energies are electronic ones, extrapolated to no smearing, with no zero-point, thermal or entropy terms and no spin–orbit coupling. They hold for this slab and coverage, and the slab's size wasn't varied for this case.", "These are differences between minima. No barrier was calculated, nor any decomposition of the ligands, and each gas is the one written molecule, though some would condense or form larger ones."], "values": [{"quantity": "energy to take up the last ligand from its acid", "definition": "[the surface with 2 HCOO on its Al atom and 2 F fewer] + HCOOH → [the surface with 3 HCOO on its Al atom and 3 F fewer] + HF", "eV": {"r²SCAN+rVV10": 0.28, "HSE06-D3(BJ)": 0.35, "rev-vdW-DF2": 0.39, "RPBE": 0.93, "ωB97M-V": 0.24}, "agreement": "The 4 methods with dispersion agree on the sign, and span 0.15 eV, or 54% of r²SCAN+rVV10's value. RPBE, without dispersion, has the same sign as r²SCAN+rVV10."}, {"quantity": "energy for the atom to leave with its ligands", "definition": "[the surface with 3 HCOO on its Al atom and 3 F fewer] → [the surface without its Al atom and 3 F] + Al(HCOO)₃", "eV": {"r²SCAN+rVV10": 5.19, "HSE06-D3(BJ)": 5.12, "rev-vdW-DF2": 4.59, "RPBE": 2.78, "ωB97M-V": 5.17}, "agreement": "The 4 methods with dispersion agree on the sign, and span 0.60 eV, or 12% of r²SCAN+rVV10's value. RPBE, without dispersion, has the same sign as r²SCAN+rVV10."}, {"quantity": "energy for the atom to leave as its plain halide", "definition": "[the starting surface] → [the surface without its Al atom and 3 F] + AlF₃", "eV": {"r²SCAN+rVV10": 4.46, "HSE06-D3(BJ)": 4.29, "rev-vdW-DF2": 3.89, "RPBE": 2.86, "ωB97M-V": 4.3}, "agreement": "The 4 methods with dispersion agree on the sign, and span 0.57 eV, or 13% of r²SCAN+rVV10's value. RPBE, without dispersion, has the same sign as r²SCAN+rVV10."}, {"quantity": "energy of the whole removal from this site", "definition": "[the starting surface] + 3 HCOOH → [the surface without its Al atom and 3 F] + Al(HCOO)₃ + 3 HF", "eV": {"r²SCAN+rVV10": 4.25, "HSE06-D3(BJ)": 4.13, "rev-vdW-DF2": 3.9, "RPBE": 3.24, "ωB97M-V": 4.12}, "agreement": "The 4 methods with dispersion agree on the sign, and span 0.35 eV, or 8% of r²SCAN+rVV10's value. RPBE, without dispersion, has the same sign as r²SCAN+rVV10."}], "states": {"about": "All of these are r²SCAN+rVV10's, unless a key names another method. An atom's number is its place in the cell, and a bonded neighbour is any atom within about 1.3 times the sum of the covalent radii. A slab's gap and edges are those of the whole thin slab at its k-points, surface states and underside included, so they aren't the material's own. Where a molecule has no bound empty level, its LUMO is a state of its box. The dipole is the whole cell's, and is positive where its positive end is on top. Numbers differ from state to state. Positions are those of the reacting atom, its ligands and their bonded neighbours, or of the atoms around a vacancy, with the vacuum along +z.", "each": [{"state": "the starting surface", "formula": "Al₅₆O₇₀F₂₈", "other_starts_relaxed_by_dft_lie_higher_by_eV": [0.2, 0.27, 0.4, 0.97], "bonded_neighbours_Å": {"Al144": "F136 1.73, F149 1.85, F150 1.91, O127 1.89, O125 1.92, O121 1.93"}, "bonds_that_tie_it_to_the_surface_Å": {"Al144": [1.73, 1.85, 1.89, 1.91, 1.92, 1.93]}, "bader_charges_e": {"Al144": 2.62}, "gap_eV": {"r²SCAN+rVV10": 5.84, "HSE06-D3(BJ)": 6.89}, "band_edges_from_the_vacuum_eV": {"r²SCAN+rVV10": {"highest_filled": -8.89, "lowest_empty": -3.05}, "HSE06-D3(BJ)": {"highest_filled": -9.8, "lowest_empty": -2.9}}, "dipole_e_Å": 0.89, "positions_Å": "O121 10.51 3.51 14.92; O125 9.64 1.13 14.73; O127 12.09 1.51 14.76; F136 9.49 2.67 16.96; Al144 10.77 1.96 16.04; F149 10.54 0.27 16.77; F150 12.40 2.51 16.88"}, {"state": "the surface with 2 HCOO on its Al atom and 2 F fewer", "formula": "Al₅₆C₂H₂O₇₄F₂₆", "other_starts_relaxed_by_dft_lie_higher_by_eV": [0.08, 0.29, 0.41, 1.39, 1.39], "bonded_neighbours_Å": {"Al144": "F151 1.77, O127 1.87, O159 1.88, O153 1.89, O121 1.89, O125 2.02"}, "bonds_that_tie_it_to_the_surface_Å": {"Al144": [1.77, 1.87, 1.89, 2.02]}, "ligands'_bonds_to_metal_atoms_Å": ["HCOO: O153–Al144 1.89, O155–Al145 1.77", "HCOO: O157–Al143 1.80, O159–Al144 1.88"], "rise_from_its_starting_place_Å": 0.09, "bader_charges_e": {"Al144": 2.61, "O153": -1.33, "O155": -1.38, "O157": -1.36, "O159": -1.37, "sum over the ligands": -1.7}, "gap_eV": {"r²SCAN+rVV10": 5.0, "HSE06-D3(BJ)": 6.37}, "dipole_e_Å": 1.61}, {"state": "the surface with 3 HCOO on its Al atom and 3 F fewer", "formula": "Al₅₆C₃H₃O₇₆F₂₅", "other_starts_relaxed_by_dft_lie_higher_by_eV": [0.1, 0.14, 0.14, 0.17, 0.18, 2.12, 2.23, 2.24], "bonded_neighbours_Å": {"Al144": "F148 1.83, O158 1.89, O127 1.93, O152 1.94, O162 1.95, O121 1.98"}, "bonds_that_tie_it_to_the_surface_Å": {"Al144": [1.83, 1.93, 1.98]}, "ligands'_bonds_to_metal_atoms_Å": ["HCOO: O152–Al144 1.94, O154–Al143 1.82", "HCOO: O156–Al141 1.78, O158–Al144 1.89", "HCOO: O160–Al145 1.82, O162–Al144 1.95"], "rise_from_its_starting_place_Å": 0.44, "bader_charges_e": {"Al144": 2.62, "O152": -1.37, "O154": -1.36, "O156": -1.38, "O158": -1.33, "O160": -1.35, "O162": -1.35, "sum over the ligands": -2.58}, "gap_eV": {"r²SCAN+rVV10": 4.87, "HSE06-D3(BJ)": 6.23}, "band_edges_from_the_vacuum_eV": {"r²SCAN+rVV10": {"highest_filled": -7.52, "lowest_empty": -2.65}, "HSE06-D3(BJ)": {"highest_filled": -8.37, "lowest_empty": -2.14}}, "dipole_e_Å": 2.05, "positions_Å": "O121 10.62 3.49 14.98; O127 12.15 1.42 15.03; Al141 8.98 4.03 15.49; Al143 9.81 -0.54 15.27; Al144 11.45 2.50 16.47; Al145 13.85 1.38 15.79; F148 13.24 2.87 16.62; O152 9.66 2.04 17.05; C153 9.17 0.96 17.44; O154 9.49 -0.19 17.02; H155 8.38 1.00 18.20; O156 9.19 4.75 17.11; C157 10.26 4.74 17.80; O158 11.24 3.98 17.62; H159 10.32 5.48 18.61; O160 13.94 0.59 17.42; C161 12.92 0.63 18.17; O162 11.85 1.23 17.90; H163 12.98 0.09 19.11"}, {"state": "HCOOH", "formula": "CH₂O₂", "bonded_neighbours_Å": {"H1": "O2 0.97"}, "bader_charges_e": {"H1": 0.59, "O4": -1.21}}, {"state": "HF", "formula": "HF", "bonded_neighbours_Å": {"H1": "F2 0.92"}, "bader_charges_e": {"H1": 0.72, "F2": -0.72}}, {"state": "the surface without its Al atom and 3 F", "formula": "Al₅₅O₇₀F₂₅", "other_starts_relaxed_by_dft_lie_higher_by_eV": [0.55, 0.56, 0.66, 0.76, 0.76, 0.93], "bonded_neighbours_Å": {"O125": "Al143 1.69, Al119 1.81, Al106 1.92", "O127": "Al144 1.74, Al113 1.78, Al106 1.87", "O121": "Al141 1.74, Al117 1.78, Al106 1.86", "Al141": "F147 1.64, F134 1.88, O133 1.74, O121 1.74", "Al143": "O125 1.69, O120 1.70, O129 1.71", "F148": "Al144 1.64", "Al119": "O133 1.77, O125 1.81, O88 1.90, O101 1.94, O98 2.00, F136 1.81", "F136": "Al119 1.81, Al110 1.83"}, "gap_eV": {"r²SCAN+rVV10": 5.66, "HSE06-D3(BJ)": 6.65}, "dipole_e_Å": 0.97, "positions_Å": "Al119 8.04 1.61 13.92; O121 10.47 3.60 14.77; O125 9.54 1.13 14.81; O127 12.18 1.55 14.78; F136 6.96 0.37 14.67; Al141 8.96 3.99 15.53; Al143 9.84 -0.53 15.00; F148 13.44 2.67 17.14"}, {"state": "Al(HCOO)₃", "formula": "AlC₃H₃O₆", "bonded_neighbours_Å": {"Al1": "O4 1.92, O8 1.92, O2 1.92, O12 1.92, O10 1.92, O6 1.92, C3 2.24, C7 2.24, C11 2.24"}, "bader_charges_e": {"Al1": 2.58, "O2": -1.32, "O4": -1.32, "O6": -1.32, "O8": -1.32, "O10": -1.32, "O12": -1.32}, "homo_lumo_gap_eV": {"r²SCAN+rVV10": 6.52, "HSE06-D3(BJ)": 7.87}, "positions_Å": "Al1 7.97 8.92 8.78; O2 8.67 9.26 10.54; C3 9.78 9.48 9.98; O4 9.84 9.38 8.72; H5 10.66 9.76 10.57; O6 6.33 8.06 9.29; C7 6.94 6.96 9.16; O8 8.16 7.00 8.81; H9 6.44 6.01 9.34; O10 7.57 9.13 6.91; C11 7.20 10.31 7.20; O12 7.28 10.67 8.41; H13 6.82 10.99 6.43"}, {"state": "AlF₃", "formula": "AlF₃", "bonded_neighbours_Å": {"Al1": "F4 1.63, F3 1.63, F2 1.63"}, "bader_charges_e": {"Al1": 2.6, "F4": -0.87}}]}, "run_times": ["r²SCAN+rVV10 relaxation in our DFT code, with the learned potential PET-MAD choosing the steps, 45 runs (150 to 163 atoms): 59 to 509 s each on 16 vCPUs (AMD EPYC, AMD EPYC 9755, Intel Xeon, Intel Xeon 6975P-C).", "r²SCAN+rVV10 single point in our DFT code, with a search for lower electronic states, 44 runs (150 to 163 atoms): 54 to 349 s each on 16 vCPUs (AMD EPYC, AMD EPYC 9755, Intel Xeon, Intel Xeon 6975P-C).", "search for low forms with the learned potential PET-MAD and D3(BJ), 15 runs (150 to 163 atoms): 932 to 7,473 s each on 16 vCPUs (AMD EPYC, Intel Xeon).", "search for low forms with the learned potential PET-MAD and D3(BJ), 2 runs (154 atoms): 2,964 to 3,187 s each on 32 vCPUs (AMD EPYC, Intel Xeon).", "rev-vdW-DF2 single point in our DFT code, with a search for lower electronic states, 5 runs (150 to 163 atoms): 95 to 192 s each on 16 vCPUs (AMD EPYC 9755, Intel Xeon).", "RPBE single point in our DFT code, with a search for lower electronic states, 5 runs (150 to 163 atoms): 55 to 84 s each on 16 vCPUs (AMD EPYC, AMD EPYC 9755).", "HSE06-D3(BJ) single point in our DFT code, with a search for lower electronic states, 5 runs (150 to 163 atoms): 13 to 21 s each on one H100.", "ωB97M-V single point in our DFT code, with a search for lower electronic states, 5 runs (150 to 163 atoms): 32 to 40 s each on one H100.", "search for a molecule's low forms with the learned potential OrbMol-v2, 4 runs (2 to 13 atoms): 11 to 40 s each on 8 vCPUs (AMD EPYC).", "r²SCAN+rVV10 relaxation of a molecule in our DFT code, with the learned potential OrbMol-v2 choosing the steps, 4 runs (2 to 13 atoms): 12 to 40 s each on 16 vCPUs (AMD EPYC).", "r²SCAN+rVV10 single point of a molecule in our DFT code, with a search for lower electronic states, 4 runs (2 to 13 atoms): 29 to 101 s each on 8 vCPUs (AMD EPYC).", "rev-vdW-DF2 single point of a molecule in our DFT code, with a search for lower electronic states, 4 runs (2 to 13 atoms): 18 to 66 s each on 8 vCPUs (AMD EPYC).", "RPBE single point of a molecule in our DFT code, with a search for lower electronic states, 4 runs (2 to 13 atoms): 9 to 40 s each on 8 vCPUs (AMD EPYC).", "HSE06-D3(BJ) single point of a molecule in our DFT code, with a search for lower electronic states, 3 runs (2 to 5 atoms): 19 to 28 s each on 8 vCPUs (AMD EPYC).", "ωB97M-V single point of a molecule in our DFT code, with a search for lower electronic states, 3 runs (2 to 5 atoms): 63 to 72 s each on 8 vCPUs (AMD EPYC).", "HSE06-D3(BJ) single point of a molecule in our DFT code, with a search for lower electronic states (13 atoms): 14 s on one H200.", "ωB97M-V single point of a molecule in our DFT code, with a search for lower electronic states (13 atoms): 21 s on one H200."]}